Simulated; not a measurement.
{"formula": "KSr4(BO3)3", "space_group": "Ama2", "property": "band gap under pressure", "method": {"name": "r²SCAN, from cells of slightly less and more volume with the shape and atoms relaxed, at 0 K", "program": "dft", "known_error": "In our tests of r²SCAN on nine mostly stiff crystals without moments, the gap's dE/d ln V was on average 1.0 eV from the measured one and its dE/dP 7 meV per GPa, though a soft crystal's error per GPa can be many times that."}, "notes": ["The remaining notes are on the crystal's structure and ground state.", "The gap in r²SCAN is typically 20 to 30% too narrow, by our tests."], "values": {"gap_slope_with_pressure_meV_per_GPa": 73.4, "gap_slope_with_log_volume_eV": -6.14, "least_direct_gap_slope_with_log_volume_eV": -6.04, "hydrostatic_bulk_modulus_GPa": 83.7}, "structure": {"cell": {"a": 11.033, "b": 11.971, "c": 6.89}, "sites": [["K", "4b", 0.25, 0.0832, 0.0024], ["Sr", "4a", 0, 0, 0.4566], ["Sr", "4b", 0.25, 0.3544, 0.2362], ["Sr", "8c", 0.0298, 0.2851, 0.6031], ["B", "4a", 0, 0, 0.8867], ["B", "4b", 0.25, 0.1246, 0.43], ["B", "4b", 0.25, 0.3296, 0.8153], ["O", "4a", 0, 0, 0.0858], ["O", "4b", 0.25, 0.0454, 0.5723], ["O", "4b", 0.25, 0.3541, 0.6206], ["O", "8c", 0.0257, 0.4022, 0.2865], ["O", "8c", 0.1419, 0.1659, 0.3501], ["O", "8c", 0.1419, 0.3132, 0.916]], "relaxed_in": "r²SCAN", "starting_structure": "a measured one from the Crystallography Open Database"}, "ground_state": {"method": "r²SCAN", "program": "dft", "energy_above_hull_meV_per_atom": 0, "band_gap_eV": 4.97, "magnetic_order": "none"}, "notes_on_the_results": {"notes": ["With 2% less and more volume (steps of 0.02 in ln V), and the shape and atoms relaxed, the pressure changes by +1.77 and −1.58 GPa, which is a bulk modulus of 83.7 GPa. Each 1% of volume changes a by 0.28%, b by 0.44% and c by 0.28%.", "The r²SCAN gap changes by +122 meV when squeezed and by −124 meV when stretched, so dE/d ln V is −6.14 eV and dE/dP is 73.4 meV per GPa.", "The least direct gap changes by +120 meV when squeezed and by −122 meV when stretched, so its dE/d ln V is −6.04 eV and its dE/dP is 72.1 meV per GPa."]}, "run_times": {"this_property": ["r²SCAN relaxation in a fixed cell, 8 runs (34 atoms, 108 k-points): from 37 s (4 steps) to 62 s (5 steps) on 16 vCPUs (AMD EPYC), summing to 6.3 min.", "r²SCAN single point with band energies, 3 runs (34 atoms, 24 k-points, bands at 23 k-points): 13 to 15 s each on 16 vCPUs (AMD EPYC), summing to 42 s.", "Together these used 1.9 vCPU-hours."]}}